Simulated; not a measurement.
{"formula": "RbK2PdF5", "space_group": "P4/mbm", "property": "surface energy and band edges", "of": {"face": "(1 0 1)", "terminations": ["F, with F at 1.29 Å, RbPd (out of RbPdF) at 1.69 Å and F at 2.09 Å beneath it as cut", "F (out of RbPdF), with F at 0.66 Å, K at 0.81 Å, K at 1.54 Å and F at 1.95 Å beneath it as cut"]}, "method": {"name": "r²SCAN on a slab, with HSE06 for the band edges that are marked so", "program": "dft", "known_error": "In our tests on ten faces, ionisation energies were on average 0.4 eV off in HSE06 and 0.8 in r²SCAN, and up to 1.1 and 1.7 too low (MgO), and seven faces' affinities 0.3 and 0.4 eV off on average, and up to 0.9 and 1.2; the surface energy is untested."}, "notes": ["The band edges are the crystal's own, and leave out the face's states in the gap, which either side may hold.", "The cut isn't flat, but goes round some atoms.", "The cut breaks 20.7 K–F (2.59 to 2.82 Å) and 8.9 Rb–F (3.10 to 3.11 Å) bonds per nm², for the two new faces together.", "The slab's two sides differ, so its energy and stress are their means, and any pair of numbers is in the order of the terminations.", "The slab is bare and stoichiometric. A learned potential (PET-OMat) chose its cut and starting positions, from which r²SCAN relaxed it, with its middle held. A reconstruction may have been missed.", "The remaining notes are on the crystal's structure and ground state.", "In our tests on compounds of Rh, Ir, Pd, Pt or Au with oxygen or a halogen, the gap in r²SCAN was typically 30 to 50% narrower than HSE06's, which may itself be too wide."], "values": {"mean_surface_energy_J_per_m2": 0.43, "ionisation_energy_eV": [6.72, 6.48], "electron_affinity_eV": [3.93, 3.69], "ionisation_energy_hse06_eV": [7.89, 7.64], "electron_affinity_hse06_eV": [3.19, 2.94], "filled_surface_states_above_valence_top_eV": 0.9, "mean_tensile_surface_stress_averaged_over_directions_N_per_m": -0.2, "outer_atoms_move_out_from_slab_middle_A": [{"F": -0.38}, {"F": -0.27}]}, "structure": {"cell": {"a": 7.154, "c": 6.215}, "sites": [["Rb", "2a", 0, 0, 0], ["K", "4h", 0.1725, 0.6725, 0.5], ["Pd", "2d", 0, 0.5, 0], ["F", "2b", 0, 0, 0.5], ["F", "8k", 0.363, 0.863, 0.2224]], "relaxed_in": "r²SCAN", "starting_structure": "a calculated one from the Materials Project", "slab": {"atoms": 90, "thickness_A": 23.5, "surface_cell": {"a": 7.15, "b": 9.48, "gamma": 90.0}}}, "ground_state": {"method": "r²SCAN", "program": "dft", "energy_above_hull_meV_per_atom": 0, "magnetic_order": "none"}, "run_times": {"this_property": ["The learned potential PET-OMat, first guess at the structure, which DFT may not use (18 atoms): 10 s on 4 vCPUs (AMD EPYC).", "The learned potential PET-OMat, screening and relaxations of candidate slabs, 4 runs (at most 128 atoms): from 75 s (1 face) to 8.4 min (12 faces) on 16 vCPUs, summing to 16 min.", "r²SCAN relaxation in a fixed cell, 6 runs (cell with vacuum): from 37 s (54 atoms, 9 k-points, 4 steps) to 83 s (90 atoms, 6 k-points, 6 steps) on 16 vCPUs (Intel Xeon), summing to 5.5 min.", "r²SCAN single point, 6 runs: from 19 s (18 atoms, 48 k-points) to 74 s (54 atoms, 4 k-points, cell with vacuum) on 4 vCPUs (Intel Xeon), summing to 4.1 min.", "r²SCAN single point, 7 runs (cell with vacuum): from 26 s (54 atoms, 4 k-points) to 2.6 min (90 atoms, 9 k-points) on 16 vCPUs, summing to 6.9 min.", "r²SCAN single point with band energies, 3 runs (cell with vacuum): from 66 s (54 atoms, 12 k-points, bands at 16 k-points) to 2.7 min (90 atoms, 9 k-points, bands at 17 k-points) on 16 vCPUs, summing to 5.0 min.", "r²SCAN single point with band energies, 2 runs (18 atoms, 36 k-points, bands at 1 k-point): 13 s each on 4 vCPUs (Intel Xeon).", "HSE06 single point with band energies (18 atoms, 36 k-points, bands at 2 k-points): 21 s on 16 vCPUs (Intel Xeon).", "HSE06 single point, 3 runs (4 k-points, cell with vacuum): from 41 s (36 atoms) to 82 s (54 atoms) on 16 vCPUs (Intel Xeon), summing to 3.4 min.", "Together these used 10 vCPU-hours.", "These runs were for 3 cuts of its faces together."]}}